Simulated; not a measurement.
{"formula": "Ba2ZnO3", "space_group": "C2/c", "property": "a calculation that gave no result", "of": {"calculation": "a search for hops corrected by DFT", "settings": {"ion": "O", "by": "vacancy", "directions": 3}}, "method": {"name": "a search for hops corrected by DFT, for the crystal as relaxed in r²SCAN", "program": "UPET 0.3.1, and the DFT code"}, "notes": ["The remaining notes are on the crystal's structure and ground state.", "The gap in r²SCAN is typically 20 to 30% too narrow, by our tests."], "structure": {"cell": {"a": 5.849, "b": 11.374, "c": 12.585, "beta": 93.29}, "sites": [["Ba", "8f", 0.2336, 0.2051, 0.3474], ["Ba", "8f", 0.2409, 0.1037, 0.925], ["Zn", "8f", 0.2294, 0.4983, 0.8362], ["O", "4e", 0, 0.003, 0.25], ["O", "4e", 0, 0.4063, 0.25], ["O", "8f", 0.1818, 0.3297, 0.8669], ["O", "8f", 0.2271, 0.0985, 0.5352]], "relaxed_in": "r²SCAN", "starting_structure": "a measured one from the Crystallography Open Database"}, "ground_state": {"method": "r²SCAN", "program": "dft", "energy_above_hull_meV_per_atom": 0, "magnetic_order": "none"}, "notes_on_the_results": {"notes": ["No barrier is given for O by vacancies in all three directions, since DFT didn't settle the saddle in 10 steps from the learned potential's structure. The search ran in the learned potential PET-MAD, in a supercell of 72 atoms that repeats every 10.5 Å, with the crystal's lattice held. The vacancy is made by removing O²⁻, against a uniform background charge. As the potential relaxes it in this supercell, without DFT, the vacancy is lowest at O2. It is 0.25 eV higher at O1, 0.85 eV higher at O3 and 1.13 eV higher at O4. In r²SCAN, O2 is the lowest, and O1 is 0.01 eV higher, O4 is 0.16 eV higher and O3 is 0.23 eV higher. Energies are counted from the vacancy's lowest form, and the potential's values, in the same supercell, are in brackets. Those come from structures that the potential relaxed and DFT didn't. The vacancy's hops calculated in r²SCAN are one from O2 to O4, of 3.06 Å, with its saddle at 0.60 eV (1.75); one from O2 to O3, of 3.48 Å, at 0.67 eV (1.81); one from O4 to O3, of 3.59 Å, at 0.92 eV (2.10); one from O2 to O3, of 3.63 Å, at 3.04 eV (2.69). DFT's steps broke off before they had settled the saddle at 3.04 eV, so that energy is only the last step's, and is no result. The potential's own energies, on structures that it relaxed and DFT didn't, give 2.69 eV in this supercell. DFT has no energy for the saddle that limits the path, and each figure that it has comes from a run that broke down, so it is no result. The potential's own figures are also in doubt, since the vacancy's forms shift against each other by 0.35 eV between supercells of 72 and 288 atoms. Within one search, any second potential only recalculates the energies, with no atom moved, and its figures aren't given here."]}, "run_times": {"this_calculation": ["The learned potential PET-MAD, relaxations and nudged elastic bands for a vacancy's hops (71 atoms, at least 19 paths, minima and saddles relaxed again with 287 atoms): 17 min on 16 vCPUs (Intel Xeon).", "The learned potential PET-MAD, finite-difference Hessian to precondition DFT's steps, 8 runs (71 atoms): 41 to 81 s each on 4 vCPUs (AMD EPYC), summing to 9.0 min.", "r²SCAN single point, 45 runs (71 atoms, 1 k-point, charged cell): 15 to 27 s each on 4 vCPUs (AMD EPYC), summing to 14 min.", "Together these used 6.1 vCPU-hours."]}}